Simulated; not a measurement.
{"formula": "BaSr2O3", "space_group": "P-3m1", "property": "point defect", "of": {"defect": "Ba vacancy"}, "method": {"name": "r²SCAN supercell at one k-point, searched from several starting structures in PBEsol, corrected for its size, and set against HSE06's band edges", "program": "VASP 6.6.1, with our DFT code for the band edges and the permittivity, and pydefect 0.10.1 for the correction", "known_error": "This sort of defect wasn't checked systematically, but donors' levels deeper than 0.1 eV were 0.4 eV from measured ones on average, and anion vacancies' 0.6 eV, and localised holes were up to 0.8 eV too deep; formation energies were 0.5 eV off for Schottky and Frenkel pairs, nearly all in halides, and a like calculation of neutral oxygen vacancies was 0.8 eV off."}, "notes": ["Charges from +2 to −2 were calculated, in a supercell of 54 atoms whose images lie 11.2 Å apart. There, at one mean-value k-point, away from Γ, VASP relaxed 18 defect structures with PBEsol, and then, with r²SCAN, the best at each charge that the defect held. A relaxation stops, often at its first step in the second functional, once it is predicted to gain under 4 meV more in the first or 8 meV in the second, and that gain is counted. One that runs out of steps may have up to 50 meV left. The size correction (after Kumagai and Oba) uses a static permittivity of 23 to 25 by axis.", "The remaining notes are on the crystal's structure and ground state.", "The gap in r²SCAN is typically 20 to 30% too narrow, by our tests."], "caution": "Some of these results are doubtful; see the notes after them.", "values": {"host_band_gap_eV": 4.16, "stable_charges": [0, -1, -2], "further_charges_may_be_stable": true, "transition_levels": [{"charges": "0/-1", "above_valence_band_eV": null, "below_conduction_band_eV": null}, {"charges": "-1/-2", "above_valence_band_eV": 1.05, "below_conduction_band_eV": 3.11, "kind": "hole localised at the defect"}], "formation_energy_with_fermi_level_at_valence_band_top_eV": {"0": 2.81, "-1": 3.24, "-2": 4.29}, "formation_energy_with_fermi_level_in_mid_gap_eV": 0.13, "growth_for_these_energies": {"favours_the_defect": "most", "chemical_potentials_from_elements_at_0_K_eV": {"Ba": -4.42}, "in_equilibrium_with": ["the phases into which the crystal would decompose, in its place", "O₂ gas at 1000 K and 1 bar", "solid BaO from the Materials Project"]}, "opposite_growth": {"chemical_potentials_from_elements_at_0_K_eV": {"Ba": -0.06}, "in_equilibrium_with": ["the phases into which the crystal would decompose, in its place", "solid BaO from the Materials Project", "solid Ba₂O from our own calculations"], "adds_to_formation_energy_eV": 4.36}, "unpaired_electrons": {"0": 0, "-1": 1, "-2": 0}, "capture_of_a_carrier": {"charge_before": -1, "captures": "electron", "zero_phonon_line_eV": 3.11, "relaxation_energy_eV": 0.87, "mean_phonon_energy_meV": 36, "huang_rhys_factor": 24.5, "classical_barrier_to_nonradiative_capture_eV": 1.43, "emission_peak_if_radiative_eV": 2.23, "emission_width_at_300_K_eV": 0.54}}, "structure": {"cell": {"a": 3.731, "c": 9.195}, "sites": [["Ba", "1a", 0, 0, 0], ["Sr", "2d", "1/3", "2/3", 0.3404], ["O", "1b", 0, 0, 0.5], ["O", "2d", "1/3", "2/3", 0.8189]], "relaxed_in": "r²SCAN", "starting_structure": "a calculated one from the Open Quantum Materials Database"}, "ground_state": {"method": "r²SCAN", "program": "our DFT code", "energy_above_hull_meV_per_atom": 20, "magnetic_order": "none"}, "notes_on_the_results": {"notes": ["Aligned by the mean electrostatic potential, HSE06's valence-band top lies 0.74 eV below r²SCAN's, and its conduction-band bottom 0.32 eV above r²SCAN's, whose gap is 3.09 eV with the supercell's settings. Unless it is said below, a deep level stays put while those edges move, so its depth changes by that edge's shift.", "The level (0/−1) isn't settled, since if the localised hole comes out too deep, it comes out too near the valence band. The crossing (0/−2) doesn't depend on that, and lies 0.74 eV above the valence-band top. At the level (−1/−2) the hole is localised on a single O (one with 2 Ba and 3 Sr neighbours). Its energy is taken from the orbital that it empties, in the distorted cell with that orbital filled, since r²SCAN would spread it out, and moves with the valence-band top from r²SCAN to HSE06.", "At a charge of −2, its 6 nearest O (at first 2.72 Å away) move about 0.2 Å outwards. At a charge of 0, one O atom nearby moves 2.9 Å, into the empty site, and then has 1 O at 1.49 Å. At a charge of −1 the defect has the localised hole. 80% of its orbital is on one O. The O's 3 bonds to Sr, of 2.43 to 2.54 Å, lengthen by 0.08 Å, and its 2 bonds to Ba, of 2.68 Å, lengthen by 0.15 Å.", "These energies put the crystal 20 meV per atom above its competing phases of other formulas, which is within the functional's error, so it is taken as level with them, which narrows the chemical potentials' range or fixes them.", "At a charge of −1 the defect can capture an electron from the conduction-band bottom, which frees 3.11 eV. The atoms then move, by 2.8 amu^½ Å in mass-weighted distance, and give 0.87 eV to phonons, so the emission peaks at 2.23 eV. Of that relaxation, 0.41 eV is the correction for the cell's size, mostly for the ions' polarisation beyond it. The motion and its forces are only those within the cell. By the forces that set off that motion, the phonons' mean energy is 36 meV, and so the Huang–Rhys factor is 25. That makes the band 0.42 eV wide at half its height in the cold, and 0.54 eV at 300 K. The two states' parabolas cross 1.4 eV up, which is the classical barrier to capture without light. Any error in HSE06's gap passes into these energies. Stiff modes rule the phonons' mean energy, so the Huang–Rhys factor is a lower bound. In our tests in GaN, this method's emission peaks were 0.15 to 0.9 eV too low.", "At a charge of 0 or above, the vacancy's holes can bond the anions around it in many ways. So further starting structures brought those anions together, or moved one towards the empty site. The most promising new structures, if any, were also relaxed in r²SCAN, and count where it finds them clearly lower. A still lower one isn't ruled out. At a charge of +1, r²SCAN's own state would be stable. It is left out, since this method can't put a further hole's energy on the same footing as the trapped first one's, so the defect may well turn positive.", "These further numbers aren't settled. A state at a charge of +1 isn't counted, since this method can't put a further, loosely held hole on the same footing as the trapped first one. If it is counted, then by r²SCAN's own states, at +2, +1, 0, −1 and −2, without the trapped one, (+1/−2) lies 0.76 eV above the valence-band top.", "By this method a hole also traps itself in the perfect crystal, by 0.47 eV, so no more than the rest of its depth binds it to the defect.", "These numbers aren't settled, and are only for information. Counted from the valence-band top, the runs put the level (0/−1) at 0.43 eV.", "O₂ is taken as no richer than at 1000 K and 1 bar, and all else is at 0 K. With the Fermi level less than 2.01 eV below the conduction-band bottom its energy is below zero, so it would form until it had pushed the Fermi level back.", "Only the nearest neighbours are listed, so longer bonds may be left out. HSE06 often makes so wide a gap too narrow, by a few tenths of an eV or, in the widest, by over 2 eV, so levels may lie further from one edge or both than is given, and one just inside the true gap may be missed. The edges' error also passes into the formation energies of charged states, and of those with a shallow or localised carrier."]}, "run_times": {"this_property": ["Our DFT code, r²SCAN single point (6 atoms, 72 k-points): 3 s on 4 vCPUs (Intel Xeon 6975P-C).", "Our DFT code, HSE06 single point with band energies (6 atoms, 50 k-points, bands at 1 k-point): 14 s on 16 vCPUs (AMD EPYC).", "Our DFT code, r²SCAN single point with band energies (6 atoms, 243 k-points, bands at 4 k-points): 5 s on 4 vCPUs (Intel Xeon 6975P-C).", "Our DFT code, r²SCAN DFPT Γ-point phonons, permittivity and Born charges with their ground state (6 atoms, 72 k-points, further k-points of its own for the field's response): 23 s on 4 vCPUs (Intel Xeon Platinum 8488C).", "pydefect, finite-size charge corrections, 20 runs: 2 to 4 s each on 4 vCPUs (AMD EPYC), summing to 49 s.", "Its runs, timed or not, include those on the perfect crystal, and any on an element, but not those behind its hull of competing phases."]}}